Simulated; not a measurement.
{"formula": "ScF3", "space_group": "Pm-3m", "property": "relaxed structure and ground state", "method": {"name": "SCAN", "program": "VASP 6.6.1", "in_general": "The crystal is relaxed with density functional theory in VASP, a plane-wave PAW code, using SCAN, a meta-GGA functional, with spin. DFT starts from a learned potential's guess (PET-MAD or PET-OMat) where that lies near the starting structure, and from the starting structure too where the guess goes far. A few collinear magnetic orders are tried wherever a moment survives, and the relaxation keeps the starting symmetry unless such an order lowers it. All this is at 0 K, for perfectly ordered crystals, without zero-point energy, spin–orbit coupling, a Hubbard U or long-range dispersion forces. VASP gives the energies, forces and stresses, and our own optimiser moves the atoms and the cell, with the stress corrected for the finite cutoff."}, "values": {"volume_Å3_per_atom": 16.22, "density_g_per_cm3": 2.61, "formation_energy_eV_per_atom": -4.284, "band_gap_eV": 7.02, "least_direct_gap_eV": 7.55, "magnetic_order": "none"}, "structure": {"cell": {"a": 4.018}, "sites": [["Sc", "1a", 0, 0, 0], ["F", "3d", 0.5, 0, 0]], "relaxed_in": "SCAN", "starting_structure": "a measured one from the Crystallography Open Database", "before_relaxation": {"space_group": "Pm-3m", "cell": {"a": 4.012}, "sites": [["Sc", "1a", 0, 0, 0], ["F", "3d", 0.5, 0, 0]]}}, "measured": ["Measured at 300 K: a = 4.012 Å (Hu et al., Journal of the American Chemical Society, 2014; COD 4127282). The relaxed volume is 0.5% larger."], "notes_on_the_results": {"notes": ["Relaxed ScF₃: space group Pm-3m, 4 atoms in the primitive cell, 16.22 Å³ per atom, 2.61 g/cm³", "Neighbours: Sc has 6 F at 2.01 Å [ScF₆ octahedron]. F has 2 Sc at 2.01 Å (180° apart).", "Formation energy: −4.284 eV per atom, from hcp Sc (space group P6_3/mmc, ferromagnetic in SCAN, unlike the real metal) and F₂ molecules.", "Magnetism: no moments survive from a start with parallel spins.", "Band gap (SCAN): 7.02 eV, indirect, from R to Γ. The least direct gap is 7.55 eV, at Γ."]}, "run_times": {"this_calculation": ["VASP, SCAN single point, 2 runs (4 atoms): 23 s (500 k-points) and 28 s (5×5×5 k-mesh, spin-polarised, light settings) on 4 vCPUs (AMD EPYC).", "The learned potential PET-OMat, finite-difference Hessian to precondition DFT's relaxation (4 atoms): 8 s on 4 vCPUs (Intel Xeon).", "VASP, SCAN relaxation (4 atoms, 5×5×5 k-mesh, 3 steps): 53 s on 4 vCPUs (AMD EPYC).", "VASP, SCAN single point with band energies (4 atoms, 128 k-points, bands at 49 k-points): 59 s on 4 vCPUs (AMD EPYC).", "Together these used 11 vCPU-minutes."]}}